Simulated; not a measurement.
{"formula": "Ba2Zn5In", "space_group": "Cmcm", "property": "relaxed structure and formation energy", "method": {"name": "r²SCAN", "program": "dft", "known_error": "On alloys and other crystals with few anions or none in our tests, it missed measured formation enthalpies by 0.05 eV per atom and volumes by 1.5% on average. Its competing phases and elements may have used any of our builds. Put on one zero, their energies agreed within 0.13 meV per atom in nine of ten, but about one magnetic run in fifty ended in another state."}, "notes": ["The hull is built from a list of measured and predicted phases of these elements, in the same method. Most of those were relaxed by a learned potential and then loosely by DFT, which in a few left the potential's cell as it was.", "The states at the Fermi level are averaged over about 0.1 eV.", "A label such as Ba1 counts that element's sites, in the structure's order.", "The formation energy is relative to bcc Ba, hcp Zn and tetragonal In.", "Our list of phases has no other structure of this formula, so none was compared."], "structure": {"cell": {"a": 4.624, "b": 18.319, "c": 9.614}, "sites": [["Ba", "4a", 0, 0, 0], ["Ba", "4c", 0, 0.2156, 0.25], ["Zn", "4c", 0, 0.4057, 0.25], ["Zn", "8f", 0, 0.1693, 0.6139], ["Zn", "8f", 0, 0.3527, 0.5023], ["In", "4c", 0, 0.5651, 0.25]], "relaxed_in": "r²SCAN", "before_relaxation": {"source": "a guess, made by putting other elements into a known structure and scaling its cell", "space_group": "Cmcm", "cell": {"a": 4.836, "b": 17.37, "c": 9.659}, "sites": [["Ba", "4a", 0, 0, 0], ["Ba", "4c", 0, 0.2039, 0.25], ["Zn", "4c", 0, 0.4028, 0.25], ["Zn", "8f", 0, 0.1862, 0.6072], ["Zn", "8f", 0, 0.3484, 0.5198], ["In", "4c", 0, 0.5591, 0.25]]}}, "values": {"formation_energy_eV_per_atom": -0.228, "energy_above_hull_meV_per_atom": 112, "cohesive_energy_eV_per_atom": 1.96, "band_gap_eV": 0.0, "states_at_fermi_level_per_eV_per_atom": 0.77, "unenhanced_sommerfeld_coefficient_mJ_per_K2_per_mol_of_atoms": 1.82, "density_g_per_cm3": 5.84, "volume_Å3_per_atom": 25.45, "magnetic_order": "none", "dimensions_of_bonding": 3, "is_polar": false, "nearest_neighbours_Å": {"Zn–Zn": 2.6, "Zn–In": 2.82, "Ba–Zn": 3.29}, "neighbours": {"Ba1": "10 Zn (2 at 3.29, 4 at 3.55 and 4 at 3.76 Å) and 4 In at 3.54 Å", "Ba2": "13 Zn at 3.39 to 3.60 Å and 2 In at 3.60 Å", "Zn1": "6 Zn (2 at 2.61 and 4 at 2.99 Å), 1 In at 2.92 Å and 5 Ba (1 at 3.48 and 4 at 3.76 Å)", "Zn2": "5 Zn (2 at 2.60, 1 at 2.62 and 2 at 2.99 Å) and 4 Ba (1 at 3.29, 2 at 3.39 and 1 at 3.60 Å) [1 more Zn at 3.53 Å]", "Zn3": "3 Zn (2 at 2.60 and 1 at 2.61 Å), 1 In at 2.82 Å and 5 Ba (1 at 3.49 and 4 at 3.55 Å) [1 more Zn at 3.53 Å]", "In": "3 Zn (2 at 2.82 and 1 at 2.92 Å) and 6 Ba (4 at 3.54 and 2 at 3.60 Å)"}, "lowest_mixture_of_other_formulas": [{"formula": "BaZn5", "space_group": "Cmcm", "share_of_atoms": 0.75, "formation_energy_eV_per_atom": -0.26, "structure_is_from": "the Materials Project"}, {"formula": "BaIn", "space_group": "Cmcm", "share_of_atoms": 0.25, "formation_energy_eV_per_atom": -0.579, "structure_is_from": "the Materials Project"}], "energy_above_that_mixture_meV_per_atom": 112}, "notes_on_the_results": {"notes": ["DFT reaches this structure both by itself and after a learned potential has taken the relaxation's first steps. No distortion of lower symmetry was looked for, except any that an order of spins or orbitals brings, so the crystal may be unstable against one.", "No lower state came from starting with parallel spins."]}, "run_times": {"relaxation_and_ground_state": ["The learned potential PET-MAD, first guess at the structure, which DFT may not use (16 atoms): 16 s on 4 vCPUs (AMD EPYC).", "r²SCAN single point, 3 runs (16 atoms): from 27 s (80 k-points, light settings) to 61 s (24 k-points, spin-polarised) on 4 vCPUs (Intel Xeon), summing to 2.0 min.", "r²SCAN single point, 3 runs (16 atoms): from 13 s to 16 s (both of those: 80 k-points, spin-polarised, light settings) on 16 vCPUs, summing to 43 s.", "r²SCAN relaxation, 2 runs (16 atoms): 19 s (48 k-points, 7 steps) and 22 s (120 k-points, 5 steps) on 16 vCPUs (Intel Xeon).", "r²SCAN single point with band energies (16 atoms, 108 k-points, bands at 142 k-points): 24 s on 16 vCPUs (Intel Xeon).", "Together these used 38 vCPU-minutes."]}}